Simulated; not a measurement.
{"formula": "MgCdTe2", "space_group": "Cm", "property": "point defect", "of": {"defect": "Cd on Te's site", "site_is_one_of": [["Te", "2a", 0.065, 0, 0.6922], ["Te", "2a", 0.3123, 0, 0.4398], ["Te", "2a", 0.5613, 0, 0.1826], ["Te", "2a", 0.814, 0, 0.9322]]}, "method": {"name": "HSE06 supercell at one k-point, with the atoms held where r²SCAN+rVV10 left them after a search in PBEsol, and corrected for its size", "program": "VASP 6.6.1, with our DFT code for the band gap and the permittivities, and pydefect 0.10.1 for the correction", "known_error": "This sort of defect wasn't checked systematically, but donors' levels deeper than 0.1 eV were 0.3 eV from measured ones on average, and anion vacancies' 0.5 eV."}, "notes": ["Charges from +2 to −4 were calculated, in a supercell of 48 atoms whose images lie 12.1 Å apart. There, at one mean-value k-point, away from Γ, VASP relaxed 24 defect structures with PBEsol, and then, with r²SCAN+rVV10, the best at each charge that the defect held. A relaxation stops, often at its first step in the second functional, once it is predicted to gain under 4 meV more in the first or 8 meV in the second, and that gain is counted. One that runs out of steps may have up to 50 meV left. The size correction (after Kumagai and Oba) uses a static permittivity of 8.6 to 8.7 by axis. Of the four sites that Te has, only three were calculated.", "Only the nearest neighbours are listed, so longer bonds may be left out.", "The remaining notes are on the crystal's structure and ground state.", "The gap in r²SCAN+rVV10 is typically 20 to 30% too narrow, by our tests.", "With spin–orbit coupling a gap in r²SCAN+rVV10 is usually too narrow, so it needn't be nearer the real one than the gap without."], "caution": "Some of these results are doubtful; see the notes after them.", "structure": {"cell": {"a": 15.197, "b": 4.586, "c": 7.92, "beta": 100.07}, "sites": [["Mg", "2a", 0, 0, 0], ["Mg", "2a", 0.2507, 0, 0.7508], ["Cd", "2a", 0.5011, 0, 0.5003], ["Cd", "2a", 0.7504, 0, 0.2471], ["Te", "2a", 0.065, 0, 0.6922], ["Te", "2a", 0.3123, 0, 0.4398], ["Te", "2a", 0.5613, 0, 0.1826], ["Te", "2a", 0.814, 0, 0.9322]], "relaxed_in": "r²SCAN+rVV10", "starting_structure": "a calculated one from the Alexandria database"}, "values": {"host_band_gap_eV": 2.39, "stable_charges": [2, 0, -1], "further_charges_may_be_stable": true, "transition_levels": [{"charges": "+2/0", "above_valence_band_eV": 1.37, "below_conduction_band_eV": 1.02}, {"charges": "0/-1", "above_valence_band_eV": 2.21, "below_conduction_band_eV": 0.18}]}, "ground_state": {"method": "r²SCAN+rVV10", "program": "our DFT code", "energy_above_hull_meV_per_atom": 2, "magnetic_order": "none"}, "notes_on_the_results": {"notes": ["VASP then ran HSE06 on five of the defect's structures and on the perfect cell, with the atoms held. Those are the states that were stable in r²SCAN or might become so, and the hybrid hasn't tested any other charge. The valence-band top is the perfect cell's highest level, moved by r²SCAN's step from its k-point to the true top, and the gap of 2.4 eV is HSE06's by our DFT code. These values leave out spin–orbit coupling, which narrows the ground state's gap by 0.25 eV.", "As the Fermi level rises through the gap, the defect's charge seems to go from +2 to 0, then −1. (+2/0) lies 1.37 eV above the valence-band top and 1.02 eV below the conduction-band bottom. It takes more than one electron at once, but there the charge +1 lies 0.07 eV higher, so near that a negative U isn't shown. (0/−1) lies 2.21 eV above the valence-band top and 0.18 eV below the conduction-band bottom.", "Counting from the valence-band top, the study from r²SCAN+rVV10's energies, in the same gap, has (+2/0) at 1.22 eV; (0/−1) at 2.13 eV.", "At a charge of −1, with one unpaired electron and 62% of the atoms' spin on one Cd and two Mg, it has 3 Mg at 2.74 to 3.02 Å and 1 Cd at 2.81 Å, where Te had 3 Mg at 2.79 Å and 1 Cd at 2.83 Å, and lies 0.5 Å off the site, and one Cd atom has moved 1.4 Å off its site. At a charge of 0, it has 1 Cd at 2.78 Å and 3 Mg at 2.85 to 3.13 Å, where Te had 3 Mg at 2.79 Å and 1 Cd at 2.83 Å, and lies 0.5 Å off the site, and one Cd atom has moved 1.3 Å off its site. At a charge of +2, it has 3 Mg at 3.07 to 3.10 Å and 3 Te at 3.33 Å, where Te had 3 Mg at 2.79 Å and 1 Cd at 2.83 Å (of which 1 Cd is now 5.21 Å away), and lies 1.7 Å off the site.", "It didn't settle on every site, so a lower one may have been missed.", "The study in r²SCAN has these doubts, which the hybrid hasn't tested. A separate search, for the crystal's doping limits, found this defect lower, with a formation energy at the valence-band top of 0.17 eV at a charge of +2, 1.23 eV at +1, 4.60 eV at −1 and 6.73 eV at −2, though perhaps on another site. So a stable charge or a level may be missing or wrong here."]}, "run_times": {"this_property": ["Our DFT code, r²SCAN single point, 2 runs (8 atoms): 9 s (36 k-points) and 25 s (128 k-points) on 4 vCPUs.", "Our DFT code, r²SCAN single point with band energies (8 atoms, 36 k-points, bands at 100 k-points): 13 s on 16 vCPUs (AMD EPYC).", "Our DFT code, r²SCAN single point with band energies, 4 runs (8 atoms): from 8 s (36 k-points, bands at 10 k-points) to 24 s (80 k-points, bands at 4 k-points) on 4 vCPUs (AMD EPYC), summing to 51 s.", "Our DFT code, HSE06 single point with band energies (8 atoms, 36 k-points, bands at 1 k-point): 64 s on 16 vCPUs (AMD EPYC).", "Our DFT code, r²SCAN DFPT Γ-point phonons, permittivity and Born charges with their ground state (8 atoms, 72 k-points, further k-points of its own for the field's response): 1.8 min on 16 vCPUs (AMD EPYC).", "pydefect, finite-size charge corrections, 31 runs: 2 to 3 s each on 4 vCPUs (AMD EPYC), summing to 72 s.", "Its runs, timed or not, include those on the perfect crystal, and the semilocal search for the defect's structures."]}}